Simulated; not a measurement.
{"formula": "AgF", "space_group": "Fm-3m", "property": "the optical frequencies, with the atoms that move in each", "method": {"name": "lattice dynamics at Γ, starting from the crystal as relaxed in PBEsol", "program": "our DFT code", "run_in": "PBEsol", "as_run": ["Our DFT code calculated the vibrations at Γ by perturbation theory in PBEsol, for the relaxed crystal."], "in_general": "The harmonic frequencies at the zone centre of the primitive cell are calculated in the ground state's own method and magnetic order, for a metal or an insulator. They leave out the longitudinal shift, anharmonicity and the rest of the zone, so they can't show that a crystal is stable. Against 15 or more crystals' measurements, r²SCAN's and HSE06's highest frequency was typically 2 or 3% off, more if soft. Our DFT code gives the force constants, or VASP the forces on displaced atoms, from which our own scripts take them. The scripts impose the crystal's symmetry and the acoustic sum rule, and find the modes."}, "notes": ["Our DFT code calculated the vibrations at Γ by perturbation theory in PBEsol, for the relaxed crystal."], "structure": {"cell": {"a": 4.889}, "sites": [["Ag", "4a", 0, 0, 0], ["F", "4b", 0.5, 0.5, 0.5]], "relaxed_in": "PBEsol", "starting_structure": "a measured one from the Crystallography Open Database"}, "values": {"lowest_optical_vibration_at_Γ_in_cm⁻¹": 189, "highest_vibration_at_Γ_without_the_longitudinal_shift_in_cm⁻¹": 189}, "notes_on_the_results": {"notes": ["Optical vibrations at Γ in cm⁻¹: 189 (×3). Its kinetic energy is 85% F and 15% Ag.", "Each element's frequency in cm⁻¹, if one of its atoms moved in every primitive cell, all in step, with the other atoms held, as a root mean square over sites and directions: Ag 73 and F 174. That leaves out the forces between an atom and its own copies, the nearest 3.5 Å away, so an atom that moved alone could be far faster. The root mean square of all the frequencies at Γ, with the three acoustic ones as zero, is 133 cm⁻¹."]}, "run_times": {"this_calculation": ["Our DFT code, PBEsol DFPT Γ-point phonons with their ground state (2 atoms, 19×19×19 k-mesh): 42 s on 4 vCPUs (Intel Xeon)."]}}